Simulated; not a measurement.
{"formula": "ScAg2Al", "space_group": "Fm-3m", "property": "dilute substitutional solute", "of": {"solute": "P"}, "method": {"name": "r²SCAN supercell, relaxed in a fixed cell and corrected for its strain", "program": "dft", "known_error": "In pure non-magnetic metals, plain r²SCAN missed 22 measured heats of solution by 0.13 eV on average and up to 0.5, 32 changes of volume by 0.6 Å³ and up to 3.8, with transition metals' the worst, and 18 bindings with a vacancy by 0.07 eV and up to 0.2, and all three heats at saturation were 0.3 to 0.7 eV too high; no compound was checked."}, "notes": ["One atom of P took the place of one of Ag or Al or Sc in a supercell of 48 atoms that repeats every 9.3 Å, and the atoms were relaxed in the fixed cell. Each of three unlike sites was calculated."], "values": {"replaces": "Ag", "heat_of_solution_from_its_element_eV": -0.68, "chemical_potential_of_the_replaced_atom_for_that_heat_from_its_element_eV": -0.07, "heat_of_solution_at_saturation_eV": 1.77, "change_of_volume_Å3_per_solute_atom": -0.5, "strongest_binding_with_a_neighbouring_vacancy_that_is_not_rare_at_that_chemical_potential_eV": 0.23, "that_vacancy_is_of": "Ag"}, "structure": {"cell": {"a": 6.559}, "sites": [["Sc", "4a", 0, 0, 0], ["Ag", "8c", 0.25, 0.25, 0.25], ["Al", "4b", 0.5, 0.5, 0.5]], "relaxed_in": "r²SCAN", "starting_structure": "a measured one from the Crystallography Open Database"}, "ground_state": {"method": "r²SCAN", "program": "dft", "energy_above_hull_meV_per_atom": 0, "magnetic_order": "none"}, "notes_on_the_results": {"notes": ["Its heat of solution on Ag is −0.68 eV, counted from black P (space group Cmce; measured enthalpies usually start from red P or else from white P, which lies higher), so dissolving it gives off heat. That is for the growth of the host that favours the solute most, with a chemical potential, counted from the element at 0 K, of −0.07 eV for Ag, in equilibrium with solid ScAg₂ from the Materials Project and solid Sc₂AgAl₃ from our own calculations. The heat would be 0.26 eV on Al and 1.74 eV on Sc, in the growth that favours each. So those differences needn't be site preferences. The P prefers the site of Ag to that of Al by 0.94 eV where the host is grown poorest in Ag, the site of Ag to that of Al by 0.90 eV where it is poorest in Al, and the site of Ag to that of Al by 0.99 eV where it is poorest in Sc. At saturation the heat on Ag is 1.77 eV, with chemical potentials, counted from the elements at 0 K, of −2.39 eV for P and 0.00 eV for Ag, in equilibrium with solid Ag₄Al (structure by analogy), solid ScAl₃ from the Materials Project and solid ScP from the Materials Project. That heat depends on how stable solid Ag₄Al really is, for which only a predicted structure was used. The higher the heat at saturation, the less dissolves.", "With the P on Ag, relaxing moves the nearest atoms: 4 Sc by 0.07 to 0.40 Å inwards; 4 Al by 0.05 to 0.16 Å outwards; 6 Ag by 0.13 Å outwards on average. The P ends 0.44 Å off the site, and as nearest neighbours has 4 Sc at 2.55 to 2.72 Å, 4 Al at 2.66 to 3.27 Å and 6 Ag at 2.92 to 3.85 Å. By the cell's stress and the host's bulk modulus, each atom of P would shrink the crystal by 0.5 Å³, or 3% of a mean atom's volume. One Sc lies 7.1 Å away, about as far as the supercell reaches, yet its bond to one Al, which is 7.1 Å from the defect, goes from 3.28 to 3.38 Å. So the distortion may be that of the defect and its copies together, and a lone one's may differ. This state has no moments, and no run started with one on the solute.", "On Al the P would change the volume by −0.4 Å³, and has 8 Ag at 2.99 Å and 6 Sc at 3.15 to 3.19 Å. On Sc it would change the volume by +6.1 Å³, ends 1.32 Å off the site, and has 1 Al at 2.35 Å and 4 Ag at 2.53 to 2.71 Å.", "Its binding energy with a vacancy of Ag at 3.28 Å is 0.23 eV, so they attract. There the P, which is on Ag, moves 0.39 Å towards the empty site. With other neighbours it is 0.52 eV for Al at 2.84 Å and −0.34 eV for Sc at 2.84 Å. Each is counted from the solute and the vacancy in cells of their own, with every cell corrected for its strain. A lone vacancy takes 0.64 eV on Ag, 0.77 eV on Sc and 1.79 eV on Al, in the growth for which the heat of solution is given. A kind that takes over 0.3 eV more than the cheapest is rare, and its binding doesn't count.", "With a vacancy of Al at 2.84 Å, a check fails. One Ag lies 5.4 Å away, about as far as the supercell reaches, yet its bond to one Ag, which is 4.6 Å from the defect, goes from 3.28 to 3.55 Å. So the distortion may be that of the defect and its copies together, and a lone one's may differ. That bears only on the figures for a pair that doesn't count.", "No site between the atoms was calculated. Each cell was relaxed again after the P, or a lone vacancy's neighbour, had been pushed 0.3 Å off its place, so that no symmetry could hold it. That lowered the cell's energy by 0.63 eV for the lone P on Sc and 0.25 eV for the lone vacancy of Sc, and the results above are for those forms. A lower form may still have been missed. Zero-point motion and the entropy of vibrations are left out."]}, "run_times": {"this_property": ["Choice of a supercell: 2 s on 16 vCPUs (Intel Xeon).", "r²SCAN single point, 2 runs: 54 s (4 atoms, 2,304 k-points) and 62 s (47 atoms, 18 k-points, spin-polarised) on 4 vCPUs.", "r²SCAN single point, 23 runs: from 18 s (4 atoms, 2,304 k-points) to 3.6 min (47 atoms, 192 k-points) on 16 vCPUs, summing to 29 min.", "r²SCAN relaxation in a fixed cell, 29 runs (18 k-points): from 17 s (48 atoms, 4 steps) to 1.8 min (47 atoms, 7 steps) on 16 vCPUs, summing to 20 min.", "Together these used 13 vCPU-hours.", "Its runs, timed or not, include those on the perfect crystal, but not any shared ones behind its elements' energies and its competing phases."]}}